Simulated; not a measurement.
{"formula": "CrAu6Zn", "space_group": "P4/mmm", "property": "magnetic ground state among collinear orders", "method": {"name": "r²SCAN", "program": "dft", "known_error": "On metals of V to Ni other than oxides and halides in our tests, it told rightly whether a magnet has a net moment or is an antiferromagnet in 82 of 96, made strong magnets' net moments 14% too large on average, and gave moments to 13 of 22 that have no magnetic order. Its competing phases and elements may have used any of our builds. Put on one zero, their energies agreed within 0.13 meV per atom in nine of ten, but about one magnetic run in fifty ended in another state."}, "notes": ["The moments are spins alone, and a site's is that within a sphere whose radius is about 0.4 of its atom's shortest bond.", "A label such as Au1 counts that element's sites, in the structure's order.", "The values with spin–orbit coupling rest on a further run, with no atom moved and the spins started along c. All the others leave it out.", "r²SCAN puts the magnetic metals Cr, Fe and Co too low in energy beside many of their compounds, so one that has been made can seem unstable, most of all where that element is among its competing phases.", "Plain r²SCAN's moments in the antiferromagnetic metals that we tested were about right where the measured ones are large, but 1 to 2 μB too high where those are about 2 μB or less. Plain r²SCAN also gives moments, small or large, to many metals that have no magnetic order."], "caution": "Some of these results are doubtful; see the notes after them.", "values": {"magnetic_order": "antiferromagnetic", "kind_of_order_is_decided_in_this_method": true, "net_moment_μB_per_formula_unit": 0.0, "site_moments_μB": {"Cr": [3.88, -3.88], "Au1": [0.07, -0.07], "Au3": [0.05, -0.05]}, "with_spin_orbit": {"sizes_of_spin_moments_μB": {"Cr": 3.86}}, "without_it_on_the_same_k_points": {"sizes_of_spin_moments_μB": {"Cr": 3.88}}, "list_of_orders": [{"order": "the ground state's order (spins opposed in none of the Cr–Cr pairs at 4.08 Å and all at 8.12 Å)", "energy_meV_per_magnetic_atom": -19.7}, {"order": "spins opposed in all of the Cr–Cr pairs at 4.08 Å and none at 8.12 Å", "energy_meV_per_magnetic_atom": -3.4}, {"order": "parallel spins", "energy_meV_per_magnetic_atom": 0}, {"order": "spins opposed in half of the Cr–Cr pairs at 4.08 Å and all at 8.12 Å", "energy_meV_per_magnetic_atom": 9.8}]}, "structure": {"cell": {"a": 4.052, "c": 8.213}, "sites": [["Cr", "1a", 0, 0, 0], ["Au", "1c", 0.5, 0.5, 0], ["Au", "1d", 0.5, 0.5, 0.5], ["Au", "4i", 0, 0.5, 0.2517], ["Zn", "1b", 0, 0, 0.5]], "relaxed_in": "r²SCAN", "starting_structure": "a calculated one from the Alexandria database"}, "ground_state": {"method": "r²SCAN", "program": "dft", "energy_above_hull_meV_per_atom": 35}, "notes_on_the_results": {"notes": ["By their coarse meshes of k-points, the list's energies can be several meV off.", "Spins are parallel out to 8.10 Å, and opposed in all of the Cr–Cr pairs at 8.21 Å and in none at 9.06 Å. The spins form alternating (001) layers, 8.2 Å apart.", "This is the lowest state found from six collinear starts. The list's distances and energies, per Cr, are from rougher runs with fewer k-points, on the structure relaxed from parallel spins. With the two compared states relaxed and with the full k-points, this state lies 9.4 meV per Cr below parallel spins. The list leaves out further states, from +25 up."]}}